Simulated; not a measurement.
{"conductor": "W (bcc)", "boundary": "Σ11 (332)[1-10] symmetric tilt boundary", "disorientation_deg": 50.5, "guest": "Si", "series": ["The resistance that guests add to the Σ11 (332)[1-10] symmetric tilt boundary of W (bcc)", "The resistance that Si adds to conductors' grain boundaries"], "method": "Landauer transmission at zero bias between two semi-infinite perfect crystals, from plane-wave PAW DFT in our DFT code, in r²SCAN, PBEsol, LAK (the meta-GGA of Lebeda, Aschebrock and Kümmel) and PBEsol+SOC (with spin–orbit coupling), all on one structure. The junction's potential comes from a slab of 72 atoms, with about 15 Å or more of each crystal, k-points that span 38 Å or more, a Gaussian smearing of 0.1 eV and no search for lower electronic states. Each crystal's potential comes from a bulk run of its own. The plane waves fade out smoothly around 330 eV in r²SCAN, 330 eV in PBEsol, 570 eV in LAK and 330 eV in PBEsol+SOC. The conductance per area, G, is averaged over the electrons' energies at 300 K, with the atoms at rest, and is summed over 1,468 inequivalent k-points in r²SCAN, which the program refined. With G₁ and G₂ the perfect crystals' ballistic conductances, the specific resistance is 1/G − (1/G₁ + 1/G₂)/2, a formula that takes the arriving electrons' directions to be randomised. 1 fΩ m² is 10⁻¹⁵ Ω m². Those sizes and methods are of the cell with 4.25 guests per nm². The clean boundary has the same cutoffs, in its own repeat.", "structure_found_by": "The clean boundary is flat, ordered and at 0 K. 6,143 trials on interatomic potentials, ranked by the learned potential PET-MAD, proposed its forms. r²SCAN relaxed the best in a periodic bicrystal, whose boundaries are about 13 Å apart, and this is the lowest that ended soundly, or the simplest that ties with it. It was then set between two perfect crystals at r²SCAN's lattice, which were held at the offset of that bicrystal's grains, and r²SCAN relaxed the 19 Å between them again, in a slab with about 7 Å or more of each. At 1.06 guests per nm², a learned potential proposed the guest's sites, r²SCAN relaxed 7 of them, and the lowest sound one was taken. Each denser cell starts from that site in a smaller repeat, with no new search, so it needn't be the lowest form at its coverage, and whether it would form wasn't calculated. Every cell was relaxed as a bicrystal with guests at one of its two boundaries, whose grains could part and slide, and then between perfect crystals as the clean one was. The guests are an ordered array, and not a random one. The dilute guest had no moment over 0.1 μB, so no cell has spin.", "tests": "On 15 ordered grain boundaries in 11 conductors, 25 Å of each crystal in the slab changed the resistance by at most 0.5%. Relaxing a region about 10 Å thicker around each of those boundaries changed its resistance by at most 2%. As a second code, SIESTA with TBtrans repeated 200 of our smaller ordered boundaries in PBEsol, on the same structures and by the same formula. Of those, 95 had a guest, and 183 were drawn at random. It gave no result on 2 more. Our DFT code's whole resistance differed from SIESTA's by a median 1.3%, and by at most 20%. In seven null tests, in which the guest was the host's own atom in a shaken supercell, the resistance came within 1.5% of the clean boundary's, and our margin for a real change is twice that. Without the refined run, what the guests add in the main method moved by a median 0.2% of the clean boundary's resistance, and by at most 3%, in 51 cells of 19 cases. A null test at copper's coherent twin was then 3.6% off, so without that run the margin is 7% at a boundary that reflects under a tenth.", "lab_check": "We found no usable measurement of what a known amount of an impurity adds to a boundary's resistance. On elemental metals' clean boundaries this method missed its lab check, as in earlier studies, since real polycrystals resisted up to several times as much.", "the_dilute_site": {"about": "In r²SCAN, PBEsol and RPBE, on r²SCAN's structures, scaled to each method's lattice, at a fixed length and at 0 K. A negative energy favours the boundary over the guest's lowest site in the bulk. In 20 tests, twice the area moved such an energy by about 0.04 eV on average (3 to 6% of the mean size), and by 0.2 eV at most. The lab check above isn't of these energies.", "sort": "in place of W", "distance_from_the_boundary's_plane_A": 0.67, "segregation_energy_eV": {"r²SCAN": -1.36, "PBEsol": -1.09, "RPBE": -1.16}}, "by_coverage": [{"guests_per_nm2": 1.06, "guests'_spacing_along_their_rows_and_between_those_A": [10.4, 9.1], "doubts": ["Some of these results are doubtful; see the notes after them."], "results": {"r²SCAN": {"specific_resistance_fOhm_m2": 1.48, "conductance_per_fOhm_m2": 0.3739, "perfect_crystal's_ballistic_conductance_per_fOhm_m2": 0.84, "percent_of_channels_reflected": 55.5, "program's_estimate_of_the_k_sum's_error_in_the_conductance_percent": 0.7}, "PBEsol": {"specific_resistance_fOhm_m2": 1.36, "conductance_per_fOhm_m2": 0.4103, "perfect_crystal's_ballistic_conductance_per_fOhm_m2": 0.925, "percent_of_channels_reflected": 55.6, "program's_estimate_of_the_k_sum's_error_in_the_conductance_percent": 0.6}, "LAK": {"specific_resistance_fOhm_m2": 1.76, "conductance_per_fOhm_m2": 0.3197, "perfect_crystal's_ballistic_conductance_per_fOhm_m2": 0.734, "percent_of_channels_reflected": 56.4, "program's_estimate_of_the_k_sum's_error_in_the_conductance_percent": 0.8}, "PBEsol+SOC": {"specific_resistance_fOhm_m2": 1.58, "conductance_per_fOhm_m2": 0.3503, "perfect_crystal's_ballistic_conductance_per_fOhm_m2": 0.787, "percent_of_channels_reflected": 55.5, "program's_estimate_of_the_k_sum's_error_in_the_conductance_percent": 0.8}}, "clean_boundary's_specific_resistance_fOhm_m2": {"r²SCAN": 1.74, "PBEsol": 1.54, "LAK": 2.23, "PBEsol+SOC": 1.97}, "added_resistance_fOhm_m2": {"r²SCAN": -0.26, "PBEsol": -0.18, "LAK": -0.46, "PBEsol+SOC": -0.38}, "added_as_percent_of_the_clean": {"r²SCAN": -15, "PBEsol": -12, "LAK": -21, "PBEsol+SOC": -19}, "agreement": "All 4 methods with a value have it lower the resistance, by 12% to 21%.", "in_r²SCAN": {"guest's_neighbours_within_1.25_times_its_shortest_bonds_A": {"W": [2.53, 2.55, 2.57, 2.62, 2.69, 2.69, 2.84, 2.84, 2.96, 2.97]}, "widening_over_the_clean_boundary_A": -0.05, "grains'_slide_from_the_start_A": 0.2, "largest_change_in_a_distance_under_3.5_A_from_the_start_A": 0.22, "guest's_Bader_charge_e": -0.53}, "notes_on_the_results": {"doubts": ["In r²SCAN and PBEsol and LAK and PBEsol+SOC this cell or the clean one lacks the second, refined self-consistent run, so their difference is less sure.", "In the transmission's longer slab r²SCAN leaves a force of 0.13 eV/Å on a relaxed atom."]}}, {"guests_per_nm2": 4.25, "guests'_spacing_along_their_rows_and_between_those_A": [4.5, 5.3], "doubts": ["Some of these results are doubtful; see the notes after them."], "results": {"r²SCAN": {"specific_resistance_fOhm_m2": 1.34, "conductance_per_fOhm_m2": 0.3955, "perfect_crystal's_ballistic_conductance_per_fOhm_m2": 0.839, "percent_of_channels_reflected": 52.8, "program's_estimate_of_the_k_sum's_error_in_the_conductance_percent": 0.7}, "PBEsol": {"specific_resistance_fOhm_m2": 1.24, "conductance_per_fOhm_m2": 0.43, "perfect_crystal's_ballistic_conductance_per_fOhm_m2": 0.923, "percent_of_channels_reflected": 53.4, "program's_estimate_of_the_k_sum's_error_in_the_conductance_percent": 0.7}, "LAK": {"specific_resistance_fOhm_m2": 1.45, "conductance_per_fOhm_m2": 0.3555, "perfect_crystal's_ballistic_conductance_per_fOhm_m2": 0.732, "percent_of_channels_reflected": 51.5, "program's_estimate_of_the_k_sum's_error_in_the_conductance_percent": 0.6}, "PBEsol+SOC": {"specific_resistance_fOhm_m2": 1.41, "conductance_per_fOhm_m2": 0.3731, "perfect_crystal's_ballistic_conductance_per_fOhm_m2": 0.787, "percent_of_channels_reflected": 52.6, "program's_estimate_of_the_k_sum's_error_in_the_conductance_percent": 0.7}}, "clean_boundary's_specific_resistance_fOhm_m2": {"r²SCAN": 1.74, "PBEsol": 1.54, "LAK": 2.23, "PBEsol+SOC": 1.97}, "added_resistance_fOhm_m2": {"r²SCAN": -0.41, "PBEsol": -0.3, "LAK": -0.78, "PBEsol+SOC": -0.56}, "added_as_percent_of_the_clean": {"r²SCAN": -23, "PBEsol": -19, "LAK": -35, "PBEsol+SOC": -28}, "agreement": "All 4 methods with a value have it lower the resistance, by 19% to 35%.", "in_r²SCAN": {"guest's_neighbours_within_1.25_times_its_shortest_bonds_A": {"W": [2.49, 2.49, 2.65, 2.65, 2.67, 2.67, 2.7, 2.7, 3.11]}, "widening_over_the_clean_boundary_A": -0.22, "grains'_slide_from_the_start_A": 0.35, "largest_change_in_a_distance_under_3.5_A_from_the_start_A": 0.2, "guest's_Bader_charge_e": -0.46}, "notes_on_the_results": {"doubts": ["In r²SCAN and PBEsol and LAK and PBEsol+SOC this cell or the clean one lacks the second, refined self-consistent run, so their difference is less sure.", "In the transmission's longer slab r²SCAN leaves a force of 0.13 eV/Å on a relaxed atom."]}}], "the_boundary": {"about": "In r²SCAN, for the clean boundary in the periodic bicrystal. A bond joins atoms within 3.83 Å. An atom is disturbed if its neighbours lie, as a root mean square, over a tenth of the shortest bond from their places in either grain.", "lattice_constants_A": [3.169, 3.169, 3.169], "energy_J_m2": 2.578, "excess_volume_A3_per_A2": 0.26, "repeat's_area_A2": 23.6, "the_boundary's_plane_is": "no mirror or glide plane", "disturbed_atoms_per_nm2": 25.5, "net_bonds_missing_per_nm2": 8.5, "shortest_distances_A": {"bicrystal": {"W–W": 2.57}, "bulk": {"W–W": 2.74}}}, "structure_at_4.25_guests_per_nm2": {"guest's_place_among_the_atoms_between_counted_from_0": 13, "repeat_in_the_plane_A": [[4.4816, 0.0, 0.0], [0.0, 5.2552, 0.0]], "lower_crystal": {"fills_the_heights_below_A": 3.515, "vectors_A": [[-4.4816, 0.0, 0.0], [0.0, -5.2552, 0.0], [2.2408, -1.4332, 0.6756]], "atoms_A": [["W", 2.432, 3.927, 6.555]]}, "atoms_between_A": [["W", 2.433, 4.399, 3.858], ["W", 0.192, 2.97, 4.53], ["W", 2.433, 1.538, 5.211], ["W", 0.192, 0.103, 5.877], ["W", 2.433, 3.924, 6.559], ["W", 0.196, 2.495, 7.223], ["W", 2.43, 1.06, 7.924], ["W", 0.19, 4.885, 8.542], ["W", 2.447, 3.434, 9.285], ["W", 0.194, 2.002, 9.895], ["W", 2.418, 0.568, 10.712], ["W", 0.203, 4.395, 11.098], ["W", 2.156, 2.937, 12.309], ["Si", 4.398, 1.483, 12.312], ["W", 4.108, 4.399, 13.528], ["W", 1.889, 0.569, 13.917], ["W", 4.115, 2.004, 14.732], ["W", 1.863, 3.434, 15.34], ["W", 4.118, 4.884, 16.084], ["W", 1.88, 1.059, 16.699], ["W", 4.113, 2.493, 17.399], ["W", 1.877, 3.922, 18.066], ["W", 4.117, 0.103, 18.749], ["W", 1.875, 1.539, 19.415], ["W", 4.118, 2.969, 20.101], ["W", 1.876, 4.401, 20.772], ["W", 4.118, 0.582, 21.444], ["W", 1.877, 2.008, 22.122]], "upper_crystal": {"fills_the_heights_above_A": 22.462, "vectors_A": [[4.4816, 0.0, 0.0], [0.0, 5.2552, 0.0], [-2.2408, 1.4332, 0.6756]], "atoms_A": [["W", 1.877, 1.535, 19.421]]}}, "run_times": ["r²SCAN relaxation between two leads, in our DFT code, 2 runs (48 atoms): 63 to 156 s each on 16 vCPUs (AMD EPYC, Intel Xeon).", "r²SCAN relaxation of a bicrystal and its third vector, in our DFT code, 2 runs (152 atoms): 116 to 515 s each on 32 vCPUs (AMD EPYC, Intel Xeon).", "r²SCAN relaxation between two leads, in our DFT code (192 atoms): 26 s on one H100.", "r²SCAN transmission in our DFT code (288 atoms): 540 s on one H100.", "PBEsol transmission in our DFT code (288 atoms): 516 s on one H100.", "LAK transmission in our DFT code (288 atoms): 684 s on one H100.", "PBEsol+SOC transmission in our DFT code, 3 runs (72 to 288 atoms): 368 to 5,052 s each on one H100.", "r²SCAN transmission in our DFT code, 2 runs (72 atoms): 1,672 to 2,252 s each on 16 vCPUs (AMD EPYC, Intel Xeon).", "PBEsol transmission in our DFT code, 2 runs (72 atoms): 2,476 to 2,874 s each on 16 vCPUs (AMD EPYC, Intel Xeon).", "LAK transmission in our DFT code, 2 runs (72 atoms): 2,778 to 3,440 s each on 16 vCPUs (AMD EPYC 9755, Intel Xeon).", "r²SCAN relaxation of a bicrystal and its third vector, in our DFT code, 2 runs (38 atoms): 97 to 107 s each on 16 vCPUs (AMD EPYC, Intel Xeon)."]}